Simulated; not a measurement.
{"formula": "CeMoO4Cl", "space_group": "P2_1/c", "property": "relaxed structure and ground state", "method": {"name": "optB86b-vdW", "program": "VASP 6.6.1", "in_general": "The crystal is relaxed with density functional theory in VASP, a plane-wave PAW code, using optB86b-vdW, a nonlocal van der Waals functional, with spin. DFT starts from a learned potential's guess (PET-MAD or PET-OMat) where that lies near the starting structure, and from the starting structure too where the guess goes far. A few collinear magnetic orders are tried wherever a moment survives, and the relaxation keeps the starting symmetry unless such an order lowers it. All this is at 0 K, for perfectly ordered crystals, without zero-point energy, spin–orbit coupling or a Hubbard U. VASP gives the energies, forces and stresses, and our own optimiser moves the atoms and the cell, with the stress corrected for the finite cutoff.", "caveats": ["A partly filled f shell can have several states, which VASP didn't search, so this one may not be the lowest. We haven't tested this functional against measurements on such crystals.", "The ground state's runs didn't search the filling of the open d or f shell, so a state of lower energy, perhaps with a gap, may have been missed."]}, "notes": ["Ce's 4f electrons are in the valence. Functionals often place such levels poorly, and we haven't tested optB86b-vdW on them.", "A partly filled f shell can have several states, which VASP didn't search, so this one may not be the lowest. We haven't tested this functional against measurements on such crystals."], "caution": "Some of these results are doubtful; see the notes after them.", "values": {"volume_Å3_per_atom": 15.34, "density_g_per_cm3": 5.19, "formation_energy_eV_per_atom": -2.63, "band_gap_eV": 0.0, "magnetic_order": "ferromagnetic", "net_spin_moment_μB_per_formula_unit": 0.84, "largest_atomic_spin_moment_μB": 0.68}, "structure": {"cell": {"a": 9.632, "b": 5.865, "c": 7.601, "beta": 90.08}, "sites": [["Ce", "4e", 0.2108, 0.1868, 0.1236], ["Mo", "4e", 0.354, 0.7499, 0.3849], ["O", "4e", 0.261, 0.0241, 0.411], ["O", "4e", 0.2653, 0.0215, 0.8362], ["O", "4e", 0.3368, 0.6781, 0.6266], ["O", "4e", 0.465, 0.2421, 0.6246], ["Cl", "4e", 0.0203, 0.7348, 0.6265]], "relaxed_in": "optB86b-vdW", "starting_structure": "a measured one from the Crystallography Open Database", "before_relaxation": {"space_group": "Pc", "cell": {"a": 9.551, "b": 5.793, "c": 7.95, "beta": 90.01}, "sites": [["Ce", "2a", 0, 0.0497, 0], ["Ce", "2a", 0.414, 0.4504, 0.2494], ["Mo", "2a", 0.5642, 0.002, 0.0349], ["Mo", "2a", 0.8492, 0.4941, 0.7833], ["O", "2a", 0.4694, 0.2714, 0.5238], ["O", "2a", 0.4751, 0.2634, 0.9682], ["O", "2a", 0.5465, 0.0702, 0.2514], ["O", "2a", 0.6711, 0.4984, 0.2404], ["O", "2a", 0.7446, 0.0269, 0.5009], ["O", "2a", 0.8568, 0.4391, 0.0015], ["O", "2a", 0.9351, 0.2304, 0.2746], ["O", "2a", 0.9403, 0.239, 0.7199], ["Cl", "2a", 0.1822, 0.4896, 0.9986], ["Cl", "2a", 0.2301, 0.0092, 0.2474]]}}, "measured": ["The calculation began from the structure of COD 7714750 (Jiao et al., Dalton Transactions, 2023, doi:10.1039/d3dt03640e)."], "notes_on_the_results": {"notes": ["Relaxed CeMoO₄Cl: space group P2_1/c, 28 atoms in the primitive cell, 15.34 Å³ per atom, 5.19 g/cm³", "The crystal began in space group Pc with 28 atoms in the primitive cell, and ended within 0.03 Å of this higher symmetry.", "Neighbours: Ce has 6 O at 2.39 to 2.48 Å and 3 Cl (1 at 2.94, 1 at 2.96 and 1 at 3.08 Å) [1 more Cl at 3.86 Å]. Mo has 5 O at 1.75 to 2.01 Å [MoO₅ trigonal bipyramid]. O1 and O2 have 1 Mo at 1.84 to 1.85 Å and 2 Ce at 2.39 to 2.45 Å. O3 has 2 Mo at 1.89 and 2.01 Å (153° apart) and 1 Ce at 2.46 Å. O4 has 1 Mo at 1.75 Å and 1 Ce at 2.48 Å. Cl has 3 Ce (1 at 2.94, 1 at 2.96 and 1 at 3.08 Å). The shortest Ce–Mo distance is 3.43 Å, Mo–Mo 3.80 Å and Ce–Ce 3.87 Å.", "DFT ends in this structure from the starting structure.", "Formation energy: −2.630 eV per atom, from fcc Ce (space group Fm-3m), bcc Mo (space group Im-3m), O₂ molecules and Cl₂ molecules.", "Magnetism: undecided, since the lowest states are too close to rank with confidence. One has opposed spins and no net moment, and the results here are for another, which is ferromagnetic, with a net moment of 0.84 μB per formula unit (μ₀M = 0.091 T). The moments within atomic spheres, whose radii are about 0.4 of each atom's shortest bond and so grow with it, are Ce 0.68, Mo 0.06 μB.", "This is the lowest state found from eight collinear starts. On the structure relaxed from parallel spins, rougher runs with fewer k-points give the states these energies in meV per Ce, by the share of Ce–Ce pairs that are opposed: all at 3.87 Å, all at 4.98 Å and none at 6.28 Å, −0.9; all at 3.87 Å, none at 4.98 Å and none at 6.28 Å, −0.2; parallel, 0; none at 3.87 Å, none at 4.98 Å and all at 6.28 Å, +1.2. With the full k-points, the best other state lies 0.5 meV per Ce higher. The list leaves out further states, from +2.4 up.", "Band gap (optB86b-vdW): none, so it is a metal. Its Fermi level lies about 0.5 eV above a gap of about 1.5 eV, with 4 electrons between them for every 28 atoms. The density of states at the Fermi level, averaged over about 0.1 eV, is 0.84 per eV per atom. Its spin polarisation is 80%, in favour of the majority spin. It isn't a half-metal: the minority spin has a gap of 1.77 eV, but the Fermi level lies 0.18 eV above it."]}, "run_times": {"this_calculation": ["The learned potential PET-MAD, first guess at the structure, which DFT may not use (28 atoms): 16 s on 4 vCPUs (AMD EPYC).", "VASP, optB86b-vdW single point, 11 runs: from 4.5 min (28 atoms, 36 k-points, light settings) to 4.1 h (56 atoms, 18 k-points, spin-polarised, light settings) on 32 vCPUs, summing to 11 h.", "The learned potential PET-OMat, finite-difference Hessian to precondition DFT's relaxation, 10 runs: from 14 s (28 atoms) to 22 s (56 atoms) on 4 vCPUs, summing to 2.9 min.", "VASP, optB86b-vdW relaxation, unfinished, 2 runs (spin-polarised): 10 h (28 atoms, 48 k-points) and 10 h (56 atoms, 24 k-points) on 32 vCPUs.", "VASP, optB86b-vdW relaxation, 8 runs (28 atoms): from 58 min (48 k-points, 10 steps) to 6.5 h (48 k-points, spin-polarised, 11 steps) on 32 vCPUs (AMD EPYC), summing to 35 h.", "VASP, optB86b-vdW single point with band energies (28 atoms, 120 k-points, bands at 101 k-points, spin-polarised): 72 min on 32 vCPUs (AMD EPYC).", "Together these used 2131 vCPU-hours."]}}